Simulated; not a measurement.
{"step": "As• + H₂ → As–H + H", "site": "a dangling bond on As, backed by two Ga and one As", "place": "1.6 Å into the GaAs from interface 2, the lower As-terminated (001) face of GaAs under Al₂O₃", "stack": "Al₂O₃ on As-terminated GaAs(001)", "series": ["a molecule that passivates one dangling bond and frees an H atom (at H108, a dangling bond on As, backed by two Ga and one As) in a stack of Al₂O₃ on As-terminated GaAs(001), by the molecule", "the step X• + H₂ → X–H + H (X is the site's own atom), at the dangling bonds in a stack of Al₂O₃ on As-terminated GaAs(001)"], "model": "The clean cell has 242 atoms and is 11.3 × 11.3 Å in the plane. It repeats 19 Å of GaAs and 12 Å of amorphous Al₂O₃, with no vacuum. The cell is a periodic stack of 19 Å of GaAs(001), at its own r²SCAN lattice in the plane, and 12 Å of amorphous Al₂O₃, of about 3.1 g/cm³. The channel's two faces have 12 As–Al and 4 As–H bonds, and 4 As–As between their own atoms. The film has just enough oxygen to close every shell. The learned potentials NEP89 and PET-MAD melted the film and cooled it over about 110 ps, with restraints that kept the faces' chosen bonds, the layers and a small dipole, and kept it from crystallising. It was chosen from several such quenches for a clean gap and a weak field in the channel, in r²SCAN. r²SCAN made and undid 24 defects in it, to let it settle, and relaxed its atoms and its period. A real interface has many local structures, and this is only one model. Its faces' As was allowed to bond to the film's metal but not to O, which sets a large dipole. Eight As atoms there are threefold. In HSE06 the film's bands, and probably its defects' levels with them, lie 1.0 eV lower against the channel than on a cation-terminated (001) face, and the barrier for electrons is 0.4 eV in place of 1.4. Measured barriers are nearer the latter.", "method": "Plane-wave PAW DFT in our DFT code, with waves that fade out about a cutoff of 510 eV and end at 561, the one k-point (¼, ¼, ¼) and 0.01 eV of Gaussian smearing. A model of springs sketched routes for this step, with its possible partners and the sides from which they meet. PET-MAD and another learned potential followed those, and proposed 2 routes. The meta-GGA r²SCAN took a single point at each one's top, and relaxed the ends of each, with all atoms free in a fixed lattice. It ran a climbing-image nudged elastic band of five inner images on 1 of them. The screened hybrid HSE06 then relaxed that route's ends and band again. The values in the double range-separated hybrid HISS and the long-range corrected hybrid LC-ωPBE are single points on HSE06's structures. The values in r²SCAN+rVV10 and the GGA RPBE are single points on r²SCAN's structures. The periodic images of each stage's fitted dipole are removed by this study's own model of layered dielectrics. Every functional's start, top and end were solved with a search for lower electronic states. This is one step at one site of one model, and another mechanism can be lower. The energies have no vibrations, tunnelling or temperature.", "known_errors": "Against 10 measured activation energies of H₂'s reaction with dangling bonds and of the H's loss, with zero-point terms, HSE06 was 0.35 eV off on average (16% of their size). That missed our marks, but beat predicting no change between like cases. The others' mean misses were: HISS 0.36 eV (17%), r²SCAN 0.39 eV (18%). At the Si and Ge of a channel, its barriers counted from H₂ in the gas were on average 0.33 eV too low (21%), and its energies to free an H atom 0.48 eV too high (18%). Some of the measured barriers count from H₂ dissolved in the oxide, which could move that first error by 0.1 eV (6%) either way. Those are all in Si, SiGe, SiC or SiO₂, and no other material's, passivant's or step's energy was checked. In 162 cases drawn at random, a wider search from another seed found a top over 0.1 eV lower in r²SCAN for 11, by up to 1.05 eV (65% of its barrier). In 124 cases, VASP's r²SCAN barrier on the same structures differed by 0.01 eV on average (0.9%).", "notes": ["In HSE06 and r²SCAN the step between the relaxed ends differs from its name, as As4–As5 also breaks and As3–H107 also forms.", "In HSE06 and r²SCAN the H that is given off ends bonded to As6, and not as a free atom.", "In HSE06, HISS, LC-ωPBE, r²SCAN, r²SCAN+rVV10 and RPBE the start has spin or a change of bonds elsewhere in the stack. Its energy then depends on this thin cell, so no barrier or reaction energy uses it."], "conventions": "The reaction energy is the end's less the start's. Each is this route's own local minimum, with the reactants or the products side by side, and their lowest form can lie well under it. Atoms keep their numbers in the clean stack, but for added ones and the site's own H, which follow those, and z runs across the layers. Each near atom is given in one periodic image, so a bond may cross the cell's edge. An IAO charge is an atom's charge in our DFT code's intrinsic atomic orbitals.", "bonds_in_HSE06": {"broken": ["As4–As5", "As6–H107", "H243–H244"], "formed": ["As3–H107", "As5–H243", "As6–H244"]}, "reverse_barrier_eV": {"HSE06": 0.3, "HISS": 0.5, "LC-ωPBE": 0.8, "r²SCAN": 0.24, "r²SCAN+rVV10": 0.23, "RPBE": 0.07}, "eV over the neutral passivated site alone and a free H atom": {"top": {"HSE06": -1.82, "HISS": -1.71, "LC-ωPBE": -1.47, "r²SCAN": -2.04, "r²SCAN+rVV10": -2.09, "RPBE": -1.87}, "end": {"HSE06": -2.12, "HISS": -2.21, "LC-ωPBE": -2.27, "r²SCAN": -2.28, "r²SCAN+rVV10": -2.32, "RPBE": -1.94}}, "paths": {"HSE06": {"distance_along_it_angstrom": [0.0, 0.64, 1.37, 2.19, 2.88, 3.5, 4.24], "uncorrected_energy_eV": [0.0, 0.02, 0.06, 0.1, 0.14, 0.43, 0.13], "lengths_angstrom": {"As3–H107": [2.02, 2.01, 1.97, 1.91, 1.78, 1.53, 1.51], "As4–As5": [2.47, 2.46, 2.45, 2.45, 2.46, 2.67, 3.34], "As5–H243": [3.25, 2.78, 2.52, 2.35, 2.23, 1.8, 1.52], "As6–H107": [1.58, 1.58, 1.59, 1.61, 1.69, 2.28, 2.31], "As6–H244": [2.72, 2.64, 2.47, 2.34, 2.24, 1.75, 1.52], "H243–H244": [0.75, 0.75, 0.75, 0.75, 0.76, 0.98, 1.41]}}, "r²SCAN": {"distance_along_it_angstrom": [0.0, 0.73, 1.34, 2.16, 2.79, 3.43, 4.16], "uncorrected_energy_eV": [0.0, 0.03, 0.07, 0.1, 0.13, 0.35, 0.11], "lengths_angstrom": {"As3–H107": [1.96, 1.97, 1.94, 1.89, 1.8, 1.54, 1.51], "As4–As5": [2.48, 2.48, 2.47, 2.47, 2.48, 2.71, 3.37], "As5–H243": [3.24, 2.74, 2.52, 2.35, 2.24, 1.81, 1.53], "As6–H107": [1.6, 1.6, 1.61, 1.63, 1.67, 2.25, 2.31], "As6–H244": [2.72, 2.61, 2.46, 2.33, 2.25, 1.77, 1.53], "H243–H244": [0.75, 0.75, 0.75, 0.75, 0.76, 0.96, 1.37]}}}, "hydrogen's_vibrations_in_r²SCAN": {"moving_atoms_with_all_others_held": ["H107", "H243", "H244"], "harmonic_modes_per_cm": {"start": [223, 325, 427, 495, 568, 618, 691, 1204, 4228], "top": [364, 440, 521, 566, 797, 852, 930, 1208, 1929], "end": [490, 506, 548, 549, 564, 616, 1873, 2099, 2154]}, "note": "The top's unstable mode needs atoms that are held here, so it isn't among these, and the top's zero-point term keeps a mode too many.", "zero_point_energy_to_add_eV": {"barrier": {"H": -0.073, "D": -0.051}, "reverse_barrier": {"H": -0.111, "D": -0.079}, "reaction_energy": {"H": 0.038, "D": 0.027}}}, "rates": {"about": "Estimates as (kT/h) exp(−barrier/kT), with any zero-point term above, and with no entropy or tunnelling. They are for atoms that already lie as at that end, so the supply of a reactant isn't in them. A barrier under 0.15 eV has none, nor has a path with no top between its ends, or an end that is held or that lies over a dip. The isotope ratio is from the harmonic partition functions of the modes above. An error of 0.1 eV is a factor of 18 at 125 °C, and of 6 at 400 °C.", "reverse at 125 °C": {"log10_per_second": {"HSE06": 10.5, "HISS": 8.0, "LC-ωPBE": 4.2}, "spread_in_decades": 6.3, "rate_over_that_with_D_for_every_moving_H": 2.4}, "reverse at 400 °C": {"log10_per_second": {"HSE06": 11.7, "HISS": 10.2, "LC-ωPBE": 8.0}, "spread_in_decades": 3.7, "rate_over_that_with_D_for_every_moving_H": 1.5}}, "electrons_in_HSE06": {"gap of GaAs, eV": 1.25, "start": {"iao_charges": {"H243": 0.03, "H244": 0.02, "As5": -0.13}, "hirshfeld_spins": {"As3": 0.57, "As6": 0.18}}, "top": {"iao_charges": {"H243": 0.0, "H244": -0.01, "As5": -0.11}, "hirshfeld_spins": {"As6": 0.26, "As4": 0.23, "H243": 0.1, "As5": 0.08}, "localised orbitals over the valence edge of GaAs": [{"eV": 0.53, "spin": "down", "filling": 0.0, "largest_shares": {"As4": 0.18, "As6": 0.14, "H243": 0.11, "As5": 0.08}}]}, "end": {"iao_charges": {"H243": -0.01, "H244": -0.01, "As5": -0.15}, "hirshfeld_spins": {"As4": 0.62}, "localised orbitals over the valence edge of GaAs": [{"eV": 0.65, "spin": "down", "filling": 0.0, "largest_shares": {"As4": 0.52}}]}}, "ends_in_HSE06": {"start": [{"atom": "H243", "bonds_angstrom": {"H244": 0.754}}, {"atom": "H244", "bonds_angstrom": {"H243": 0.754}}, {"atom": "As5", "bonds_angstrom": {"As4": 2.467, "Ga14": 2.483, "Ga13": 2.547}, "bond_angles_degrees": [98.2, 102.4, 107.3]}], "end": [{"atom": "H243", "bonds_angstrom": {"As5": 1.524}}, {"atom": "H244", "bonds_angstrom": {"As6": 1.521}}, {"atom": "As5", "bonds_angstrom": {"H243": 1.524, "Ga14": 2.447, "Ga13": 2.517}, "bond_angles_degrees": [91.8, 93.4, 109.6]}]}, "near_atoms_in_HSE06_angstrom": {"start": {"H244": [-1.16, 1.14, -0.34], "H243": [-1.91, 1.15, -0.26], "As6": [1.49, 1.46, 0.2], "As5": [-2.01, -2.01, 0.48], "O202": [-0.08, 1.76, -2.48], "Ga9": [2.62, -0.1, 1.73], "O240": [0.19, -2.2, -2.21], "Ga16": [-0.17, 2.86, 1.59], "O130": [-2.42, -0.27, -2.38], "Al180": [1.94, 1.32, -2.45], "Al153": [-1.79, 1.35, -2.61], "Ga14": [-0.24, -2.85, 2.01], "Ga13": [-3.18, -0.08, 1.67], "As21": [-1.62, 1.37, 3.0], "O225": [2.55, -0.44, -2.67], "Al179": [-1.7, -2.09, -2.6], "H107": [2.6, 2.57, 0.38], "Al211": [0.14, -3.81, -1.35], "O143": [-2.95, 2.66, -2.01], "O198": [-1.52, -4.05, -2.14], "O235": [-3.52, -2.47, -2.38], "As2": [-4.99, 0.96, 0.29], "As4": [-3.78, -3.71, 0.74], "As3": [3.93, 4.08, 0.28], "Al154": [-4.7, 2.27, -1.75], "Al224": [-3.87, -4.02, -1.62]}, "top, those over 0.1 Å from the start": {"H244": [0.0, 0.0, 0.0], "H243": [-0.7, -0.68, -0.06], "As6": [1.24, 1.22, 0.15], "As5": [-1.9, -1.9, 0.51], "H107": [2.72, 2.89, 0.62], "As3": [3.77, 3.94, 0.29]}, "end, those over 0.1 Å from the start": {"H244": [0.24, 0.22, -0.03], "H243": [-0.78, -0.75, -0.05], "As6": [1.31, 1.28, 0.14], "As5": [-1.78, -1.81, 0.42], "H107": [2.8, 2.96, 0.68], "As4": [-4.18, -4.1, 0.77], "As3": [3.84, 4.0, 0.31]}}, "run_times": ["r²SCAN relaxation in our DFT code (242 atoms): 146 s on 16 vCPUs (AMD EPYC).", "r²SCAN single point with a search for lower states in our DFT code, 5 runs (241 to 243 atoms): 100 to 297 s each on 32 vCPUs (AMD EPYC).", "sketches of the reaction's routes from a model of springs: 2 s on 2 vCPUs (AMD EPYC).", "searches for saddles and their ends with a learned potential, and not DFT (243 atoms): 57 s on one shared H100.", "r²SCAN single point in our DFT code, 2 runs (243 atoms): 184 to 306 s each on 16 vCPUs (AMD EPYC, AMD EPYC 9755).", "r²SCAN relaxation of a reaction's end in our DFT code, 5 runs (241 to 243 atoms): 431 to 1,179 s each on 16 vCPUs (AMD EPYC, AMD EPYC 9755, Intel Xeon, Intel Xeon 6975P-C).", "search of the reaction's routes with the learned potential PET-MAD (243 atoms): 934 s on 16 vCPUs (AMD EPYC).", "r²SCAN elastic band in our DFT code (243 atoms): 3,233 s on 32 vCPUs (AMD EPYC 9755).", "HSE06 relaxation in our DFT code (242 atoms): 32 s on one H200.", "HSE06 single point with a search for lower states in our DFT code (242 atoms): 48 s on one H200.", "HSE06 relaxation of a reaction's end in our DFT code, 2 runs (241 to 243 atoms): 35 to 52 s each on one H100.", "HSE06 relaxation of a reaction's end in our DFT code (243 atoms): 704 s on 32 vCPUs (AMD EPYC).", "HSE06 elastic band in our DFT code (243 atoms): 260 s on one H100.", "HSE06 single point with a search for lower states in our DFT code, 4 runs (241 to 243 atoms): 52 to 63 s each on one H100.", "HISS single point with a search for lower states in our DFT code, 4 runs (241 to 243 atoms): 62 to 83 s each on one H100.", "HISS single point with a search for lower states in our DFT code (242 atoms): 74 s on one H200.", "RPBE single point with a search for lower states in our DFT code, 5 runs (241 to 243 atoms): 111 to 489 s each on 32 vCPUs (AMD EPYC, Intel Xeon).", "r²SCAN+rVV10 single point with a search for lower states in our DFT code, 5 runs (241 to 243 atoms): 139 to 457 s each on 32 vCPUs (AMD EPYC, Intel Xeon).", "LC-ωPBE single point with a search for lower states in our DFT code, 4 runs (241 to 243 atoms): 107 to 149 s each on one H100.", "LC-ωPBE single point with a search for lower states in our DFT code (242 atoms): 105 s on one H200.", "r²SCAN displacements of hydrogen in our DFT code, 3 runs (243 atoms): 1,561 to 2,972 s each on 16 vCPUs (AMD EPYC, Intel Xeon)."]}